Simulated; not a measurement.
{"formula": "Na2Ag2MnCl6", "space_group": "C2/m", "property": "band gap", "method": {"name": "HSE06, without phonons or spin–orbit coupling", "program": "dft"}, "notes": ["Whether the gap is direct is judged in the zone of the magnetic cell, which is twice as large as the crystal's primitive cell and folds its bands.", "Excitations within a partly filled d shell can absorb light far below this gap.", "The remaining notes are on the crystal's structure and ground state.", "r²SCAN+U+rVV10 can choose the wrong magnetic order, or give one to a crystal that really has none."], "caution": "The crystal's structure or ground state is in some doubt; see the notes after the results.", "values": {"band_gap_eV": 4.04, "gap_type": "indirect", "least_direct_gap_eV": 4.3, "sizes_of_the_largest_moments_within_atomic_spheres_μB": {"Mn": 4.49}}, "structure": {"cell": {"a": 6.789, "b": 11.554, "c": 6.592, "beta": 109.94}, "sites": [["Na", "4g", 0, 0.3354, 0], ["Ag", "4h", 0, 0.1759, 0.5], ["Mn", "2a", 0, 0, 0], ["Cl", "4i", 0.2263, 0, 0.7676], ["Cl", "8j", 0.234, 0.1584, 0.2413]], "relaxed_in": "r²SCAN+U+rVV10 (U = 1.7 eV on Mn)", "starting_structure": "a calculated one from the Alexandria database"}, "ground_state": {"method": "r²SCAN+U+rVV10", "program": "dft", "energy_above_hull_meV_per_atom": 22, "band_gap_eV": 3.12, "magnetic_order": "antiferromagnetic"}, "notes_on_the_results": {"notes": ["The remaining notes are on the crystal's structure and ground state.", "The crystal's relaxation moved far from the starting structure."], "on_the_method": {"known_error": "We have no test on such salts of divalent manganese, and in our tests on ten ionic halides without moments, to which it gave 4 to 6 eV, HSE06 was 1.1 to 2.6 eV narrower than the measured band gap."}}, "run_times": {"this_property": ["HSE06 single point with band energies (22 atoms, 12 k-points, bands at 4 k-points, spin-polarised): 34 s on 16 vCPUs (AMD EPYC)."]}}